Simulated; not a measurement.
{"formula": "SrBe3O4", "space_group": "P-62c", "property": "point defect", "of": {"defect": "Al on Be's site", "site": ["Be", "4f", "1/3", "2/3", 0.5711]}, "method": {"name": "DD-RSH-CAM supercell at one k-point, with the atoms held where r²SCAN left them after a search in PBEsol, and corrected for its size", "program": "VASP 6.6.1, with our DFT code for the band gap and the permittivities, and pydefect 0.10.1 for the correction", "known_error": "Seventeen donors' levels were 0.19 eV from measured ones on average, but the six deeper than 0.1 eV were 0.4 off and the worst 1.7."}, "notes": ["Charges from +1 to −1 were calculated, in a supercell of 112 atoms whose images lie 10.0 Å apart. There, at one mean-value k-point, away from Γ, VASP relaxed twelve defect structures with PBEsol, and then, with r²SCAN, the best at each charge that the defect held. A relaxation stops, often at its first step in the second functional, once it is predicted to gain under 4 meV more in the first or 8 meV in the second, and that gain is counted. One that runs out of steps may have up to 50 meV left. The size correction (after Kumagai and Oba) uses a static permittivity of 8.0 to 8.8 by axis. Of two sites it is on the one that is lowest at a charge of +1, by 1.38 eV in PBEsol. Its other charges were started only there, and on another site its levels may differ.", "Only the nearest neighbours are listed, so longer bonds may be left out.", "In our tests on nine oxides of Zn, Cd or main-group metals, DD-RSH-CAM's gap was always wider than the measured one, by 0.7 eV on average. So this gap may be too wide, and levels may lie nearer one edge or both than is given.", "The remaining notes are on the crystal's structure and ground state.", "The gap in r²SCAN is typically 20 to 30% too narrow, by our tests."], "caution": "Some of these results are doubtful; see the notes after them.", "structure": {"cell": {"a": 4.587, "c": 8.917}, "sites": [["Sr", "2c", "1/3", "2/3", 0.25], ["Be", "2a", 0, 0, 0], ["Be", "4f", "1/3", "2/3", 0.5711], ["O", "2d", "2/3", "1/3", 0.25], ["O", "6g", 0.3344, 0, 0]], "relaxed_in": "r²SCAN", "starting_structure": "a measured one from the Crystallography Open Database"}, "values": {"host_band_gap_eV": 7.71, "stable_charges": null, "transition_levels": [{"charges": "+1/-1", "above_valence_band_eV": null, "below_conduction_band_eV": null}]}, "ground_state": {"method": "r²SCAN", "program": "our DFT code", "energy_above_hull_meV_per_atom": 0, "magnetic_order": "none"}, "notes_on_the_results": {"notes": ["VASP then ran DD-RSH-CAM on two of the defect's structures and on the perfect cell, with the atoms held. Those are the states that were stable in r²SCAN or might become so, and the hybrid hasn't tested any other charge. The valence-band top is the perfect cell's highest level, moved by r²SCAN's step from its k-point to the true top, and the gap of 7.7 eV is DD-RSH-CAM's by our DFT code. DD-RSH-CAM's share of exact exchange falls from 100% at short range to 34% at long range, which is the inverse of the crystal's electronic permittivity, and is half way between at 0.3 Å.", "As the Fermi level rises through the gap, the defect's charge seems to go from +1 to −1. (+1/−1) isn't settled: at a charge of 0, the search for a trapped electron found only one that has at most a quarter of its orbital on any one atom, and whose depth this method can't give. Whatever that state's energy, the charges +1 and −1 cross 6.92 eV above the valence-band top and 0.80 eV below the conduction-band bottom, so the donor level is at least that deep. The charge of −1 may not be stable at all, since the state at a charge of 0 may lie lower.", "Counting from the valence-band top, the study from r²SCAN's energies, in HSE06's gap of 5.7 eV, has (+1/−1) unsettled at 5.40 eV. Not all of that study's levels are settled.", "At a charge of +1, it has 4 O at 1.69 to 1.73 Å, where Be had 4 O at 1.59 to 1.65 Å. At a charge of −1, it has 4 O at 1.76 to 1.87 Å, where Be had 4 O at 1.59 to 1.65 Å, and one O atom has moved 0.7 Å off its site."]}, "run_times": {"this_property": ["Our DFT code, r²SCAN DFPT permittivity and Born charges with their ground state (16 atoms, 75 k-points, further k-points of its own for the field's response): 9 s on 4 vCPUs (AMD EPYC 9R45).", "Our DFT code, RPA@r²SCAN dielectric matrix at one q-point with its ground state (16 atoms, 4 k-points, 678 empty bands, 150 eV screening cutoff): 9 s on 16 vCPUs (Intel Xeon).", "Our DFT code, DD-RSH-CAM single point (16 atoms, 48 k-points): 16 s on 16 vCPUs (Intel Xeon).", "Our DFT code, DD-RSH-CAM's screened stand-in single point with band energies (16 atoms, 48 k-points, bands at 1 k-point): 26 s on 16 vCPUs (Intel Xeon).", "Our DFT code, r²SCAN single point (16 atoms, 75 k-points): 10 s on 4 vCPUs (AMD EPYC).", "Our DFT code, HSE06 single point with band energies (16 atoms, 48 k-points, bands at 1 k-point): 12 s on 16 vCPUs (AMD EPYC).", "Our DFT code, r²SCAN single point with band energies (16 atoms, 196 k-points, bands at 4 k-points): 14 s on 4 vCPUs (Intel Xeon).", "Our DFT code, r²SCAN DFPT Γ-point phonons, permittivity and Born charges with their ground state (16 atoms, 75 k-points, further k-points of its own for the field's response): 21 s on 16 vCPUs (AMD EPYC).", "pydefect, finite-size charge corrections, 20 runs: 2 to 6 s each on 4 vCPUs, summing to 55 s.", "Its runs, timed or not, include those on the perfect crystal, and the semilocal search for the defect's structures."]}}